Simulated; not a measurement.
{"formula": "Nb2AuGa3", "space_group": "P6_3/mmc", "property": "Bader charges", "method": {"name": "r²SCAN, with Bader's analysis of the density", "program": "our DFT code", "known_error": "In our tests on over 100 crystals, our DFT code's and VASP's mean charges of an element differed by 0.01 e in the median, and by about 0.3 e at most, in perchlorates, where our DFT code's match a calculation with all the electrons."}, "notes": ["A Bader charge is not an oxidation state: in a salt it's usually smaller, and in an alloy it also counts how the atoms share the space.", "Our own script averages the atoms' charges, and gives any maximum of the density on a bond between two like atoms of a non-metal or metalloid to those atoms.", "Electrons between the atoms, as in an electride, count as an atom's unless the density has a maximum there.", "The values leave out spin–orbit coupling."], "structure": {"cell": {"a": 5.189, "c": 8.18}, "sites": [["Nb", "4f", "1/3", "2/3", 0.0749], ["Au", "2a", 0, 0, 0], ["Ga", "6h", 0.8251, 0.6502, 0.25]], "relaxed_in": "r²SCAN", "starting_structure": "a calculated one from the Alexandria database"}, "values": {"mean_charges_e": {"Nb": 0.74, "Au": -1.3, "Ga": -0.06}, "mean_basin_volumes_Å3": {"Nb": 16.6, "Au": 20.5, "Ga": 13.9}}, "ground_state": {"method": "r²SCAN", "program": "our DFT code", "energy_above_hull_meV_per_atom": 25, "magnetic_order": "none"}, "run_times": {"this_property": ["Our DFT code, r²SCAN single point with Bader charges (12 atoms, 600 k-points): 36 s on 4 vCPUs (Intel Xeon)."]}}